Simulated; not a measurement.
{"formula": "La8RhPt5", "space_group": "I-4", "property": "electric field gradients and quadrupole couplings", "method": {"name": "r²SCAN", "program": "dft", "known_error": "These runs use's own PAW data, which differ from the ground state's."}, "notes": ["The gradients are for atoms at rest. Vzz is the tensor's principal value of largest size. A coupling is the size of eQVzz/h, for the isotope's tabulated quadrupole moment Q (Stone, IAEA, INDC(NDS)-0833, 2021). A site's number counts its element's sites in the structure's order.", "Spin–orbit coupling is left out, which can move the gradients at and beside Pt. In our tests it moved some heavy elements' by next to nothing, and Bi's in Bi₂Se₃ by over half."], "caution": "Some of these results are doubtful; see the notes after them.", "values": {"sites": {"La1": {"Vzz_1e21_V_per_m2": -5.16, "asymmetry": 0.34, "isotope": "139La", "quadrupole_coupling_size_MHz": 25.7, "highest_NQR_line_MHz": 5.44}, "La2": {"Vzz_1e21_V_per_m2": -5.25, "asymmetry": 0.2, "isotope": "139La", "quadrupole_coupling_size_MHz": 26.2, "highest_NQR_line_MHz": 5.58}, "Rh": {"Vzz_1e21_V_per_m2": -15.8, "asymmetry": 0.0}, "Pt1": {"Vzz_1e21_V_per_m2": -31.9, "asymmetry": 0.0, "Vzz_axis": "along c"}, "Pt2": {"Vzz_1e21_V_per_m2": -31.5, "asymmetry": 0.09, "Vzz_axis": "at right angles to c"}}}, "structure": {"cell": {"a": 9.096, "c": 9.193}, "sites": [["La", "8g", 0.055, 0.3011, 0.9343], ["La", "8g", 0.0582, 0.1914, 0.3177], ["Rh", "2a", 0, 0, 0], ["Pt", "2c", 0, 0.5, 0.25], ["Pt", "8g", 0.1216, 0.2492, 0.6254]], "relaxed_in": "r²SCAN", "starting_structure": "a calculated one from the Alexandria database"}, "ground_state": {"method": "r²SCAN", "program": "dft", "energy_above_hull_meV_per_atom": 5, "magnetic_order": "none"}, "notes_on_the_results": {"notes": ["By Löwdin's projections in the DFT code, Pt1's d orbitals hold 9.00 electrons, and dxy + dx²−y² − (dxz + dyz)/2 − dz² is −0.06, with z along the axis of Vzz; Pt2's d orbitals hold 9.00 electrons, and dxy + dx²−y² − (dxz + dyz)/2 − dz² is −0.06, with z along the axis of Vzz. These counts move charge from anions to cations, so they compare only between sites with like neighbours, and to about 0.03 electron. A positive imbalance makes Vzz more positive, but uneven p orbitals, which aren't counted, often outweigh it.", "The gradient at Pt1 and Pt2 is what is left of large parts that cancel.", "At La1, La2 and Rh, a coarser mesh of k-points may change the gradient by up to a quarter, or by 0.04 × 10²¹ V/m² where it is small.", "We haven't compared a gradient at Pt1 and Pt2 with measurement, so the known error doesn't cover it."]}, "run_times": {"this_property": ["r²SCAN single point with electric field gradients (14 atoms, 500 k-points): 4.7 min on 4 vCPUs (Intel Xeon).", "r²SCAN single point with electric field gradients on a coarser k-mesh as a check (14 atoms, 256 k-points): 1.8 min on 4 vCPUs (Intel Xeon).", "r²SCAN single point (14 atoms, 256 k-points): 30 s on 16 vCPUs (AMD EPYC).", "Together these used 34 vCPU-minutes."]}}